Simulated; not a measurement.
{"formula": "KLiY2Cl8", "space_group": "P2/m", "property": "orbital make-up of the electronic states", "method": {"name": "r²SCAN+rVV10, with Löwdin's projections of the states", "program": "our DFT code", "known_error": "In our tests on 61 crystals, our DFT code and VASP agreed within 0.05 eV on a centre and 1 point on a share nine times in ten, but another choice of orbitals often changes a share by 10 to 60% of itself, and typically moves a centre by 0.1 eV, or by 0.3 for an early metal's d and 0.7 for a metal's p."}, "notes": ["Our DFT code projects the states on free atoms' orbitals, made orthogonal by Löwdin's method, and our own script averages over energy, so counts and shares are approximate.", "A shell's centre is the mean energy of the middle 80% of its filled states, over all its element's atoms, and its marks are the means around their 10% and 90% points. Its count includes its share of the bonds, so a formally empty shell has one too.", "Energies are from the valence-band top, and states are counted down to −17 eV. A shell may have gaps between its marks, so its centre is a mean and needn't be a level. Weight in a distant band can pull a mark far out, and the centre too.", "The shares of the highest filled and the lowest empty state are means over any states that are degenerate with them. Those within 0.3 eV can differ, since a flatter band nearby can outweigh that state.", "The rest of the states lies in shells that aren't named, such as most elements' outer s, or in no orbital, as between the atoms. Most metals' empty p shells aren't projected on, so their neighbours' counts and shares take in part of that weight.", "The d shell of Y is wide enough to take in part of the neighbours' states, so its weight in the filled states can be too high.", "The remaining notes are on the crystal's structure and ground state.", "The gap of a halide in r²SCAN+rVV10 is typically 25 to 35% too narrow, by our tests."], "structure": {"cell": {"a": 6.211, "b": 8.179, "c": 6.498, "beta": 94.18}, "sites": [["K", "1a", 0, 0, 0], ["Li", "1b", 0, 0.5, 0], ["Y", "2l", 0.5, 0.2588, 0.5], ["Cl", "2m", 0.2776, 0, 0.6325], ["Cl", "2n", 0.267, 0.5, 0.6533], ["Cl", "4o", 0.2478, 0.2835, 0.1672]], "relaxed_in": "r²SCAN+rVV10", "starting_structure": "a calculated one from the Alexandria database"}, "values": {"filled_shells": {"K 3p": {"electrons_per_atom": 6.0, "centre_eV": -10.62, "lower_mark_eV": -10.7, "upper_mark_eV": -10.6}, "Y 4d": {"electrons_per_atom": 1.6, "centre_eV": null, "lower_mark_eV": null, "upper_mark_eV": -0.9}, "Cl 3p": {"electrons_per_atom": 5.5, "centre_eV": -1.22, "lower_mark_eV": -2.4, "upper_mark_eV": -0.2}}, "shares_within_0.3_eV_of_the_valence_band_top_percent": {"Cl 3p": 98, "Y 4d": 1, "the rest": 1}, "shares_within_0.3_eV_of_the_conduction_band_bottom_percent": {"Y 4d": 84, "Cl 3p": 7, "the rest": 10}, "shares_of_the_highest_filled_state_percent": {"Cl 3p": 99, "the rest": 1}, "shares_of_the_lowest_empty_state_percent": {"Y 4d": 83, "Cl 3p": 6, "the rest": 12}}, "ground_state": {"method": "r²SCAN+rVV10", "program": "our DFT code", "energy_above_hull_meV_per_atom": 66, "magnetic_order": "none"}, "notes_on_the_results": {"notes": ["Part of Y 4d lies far down, among the s bands, which pull its lower mark down to −13.4 eV, and can pull its centre too, which comes out at −3.32 eV, so neither is given as a value.", "The highest energy at which K 3p holds most of the states is −10.52 eV, and the next band begins 7.55 eV above that."]}, "run_times": {"this_property": ["Our DFT code, r²SCAN+rVV10 single point with density of states (12 atoms, 48 k-points, 567-point k-mesh for the density of states): 41 s on 16 vCPUs (Intel Xeon)."]}}